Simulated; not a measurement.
{"formula": "NaCePuCl6", "space_group": "P4_2nm", "property": "orbital make-up of the electronic states", "method": {"name": "r²SCAN+U (U = 1 eV on Ce and 1 eV on Pu), with Löwdin's projections of the states", "program": "dft", "known_error": "We haven't tested it with a U on an f shell, and without a U another choice of orbitals often changes a share by 10 to 60% of itself, and typically moves a centre by 0.1 eV, or by 0.3 for an early metal's d and 0.7 for a metal's p."}, "notes": ["The DFT code projects the states on free atoms' orbitals, made orthogonal by Löwdin's method, and our own script averages over energy, so counts and shares are approximate.", "A shell's centre is the mean energy of the middle 80% of its filled states, over all its element's atoms, and its marks are the means around their 10% and 90% points. Its count includes its share of the bonds, so a formally empty shell has one too.", "The U lowers the filled states of the shell that it acts on and raises the empty ones, so these figures depend on its size.", "In reality the 5f states of Pu are much changed by spin–orbit coupling and by correlation, which are left out, so their figures are only a rough guide.", "The shares of the highest filled and the lowest empty state are means over any states that are degenerate with them. Those within 0.3 eV can differ, since a flatter band nearby can outweigh that state.", "The rest of the states lies in shells that aren't named, such as most elements' outer s, or in no orbital, as between the atoms. Most metals' empty p shells aren't projected on, so their neighbours' counts and shares take in part of that weight.", "The d shells of Ce and Pu are wide enough to take in part of the neighbours' states, so their weight in the filled states can be too high.", "These states are calculated without spin–orbit coupling, which would split Ce 4f.", "The remaining notes are on the crystal's structure and ground state.", "In our tests on UO₂, CeO₂ and CeF₃, the gap in r²SCAN+U was about 1 to 3 eV too narrow (against the measured gaps in Chen and Kaltsoyannis, J. Phys. Chem. C 126, 11426, 2022; Lukens et al., Chemical Science, 2023; and Itoh et al., Journal of Luminescence, 2009).", "r²SCAN+U can choose the wrong magnetic order, or give one to a crystal that really has none."], "caution": "The crystal's structure or ground state is in some doubt; see the notes after the results.", "values": {"filled_shells": {"Ce 5d": {"electrons_per_atom": 1.1, "centre_eV": -5.96, "lower_mark_eV": -6.6, "upper_mark_eV": -4.8}, "Ce 4f": {"electrons_per_atom": 1.3, "centre_eV": -1.54, "lower_mark_eV": -3.4, "upper_mark_eV": -0.4}, "Pu 6d": {"electrons_per_atom": 1.0, "centre_eV": -5.87, "lower_mark_eV": -6.5, "upper_mark_eV": -5.2}, "Pu 5f": {"electrons_per_atom": 5.8, "centre_eV": -0.8, "lower_mark_eV": -1.5, "upper_mark_eV": -0.2}, "Cl 3p": {"electrons_per_atom": 5.5, "centre_eV": -5.47, "lower_mark_eV": -6.3, "upper_mark_eV": -4.9}}, "shares_within_0.3_eV_of_the_valence_band_top_percent": {"Pu 5f": 77, "Ce 4f": 18, "Ce 5d": 2, "Cl 3p": 1, "Pu 6d": 1, "the rest": 1}, "shares_within_0.3_eV_of_the_conduction_band_bottom_percent": {"Ce 4f": 78, "Pu 5f": 17, "Cl 3p": 2, "Pu 6d": 1, "the rest": 1}, "shares_of_the_highest_filled_state_percent": {"Pu 5f": 89, "Ce 4f": 7, "Cl 3p": 2, "Ce 5d": 1, "the rest": 1}, "shares_of_the_lowest_empty_state_percent": {"Ce 4f": 95, "Cl 3p": 2, "Pu 6d": 1, "Pu 5f": 1, "the rest": 1}, "other_spins_edge_below_the_valence_band_top_eV": 4.48, "other_spins_edge_above_the_conduction_band_bottom_eV": 1.23, "top_and_bottom_have_opposite_spins": false}, "structure": {"cell": {"a": 6.602, "c": 12.91}, "sites": [["Na", "2a", 0, 0, 0], ["Ce", "2a", 0, 0, 0.3339], ["Pu", "2a", 0, 0, 0.6668], ["Cl", "4c", 0.1968, 0.1968, 0.4987], ["Cl", "4c", 0.1947, 0.1947, 0.1676], ["Cl", "4c", 0.1983, 0.1983, 0.835]], "relaxed_in": "r²SCAN+U (U = 1 eV on Ce and 1 eV on Pu)", "starting_structure": "a calculated one from the Alexandria database"}, "ground_state": {"method": "r²SCAN+U", "program": "dft", "energy_above_hull_meV_per_atom": 58, "magnetic_order": "ferromagnetic", "kind_of_order_is_decided_in_this_method": false}, "notes_on_the_results": {"notes": ["Energies are from the valence-band top, and states are counted down to −12 eV, or −17 for Ce 5d, Pu 6d and Cl 3p. A shell may have gaps between its marks, so its centre is a mean and needn't be a level. Weight in a distant band can pull a mark far out, and the centre too.", "The remaining notes are on the crystal's structure and ground state.", "The ground state's moments on plutonium are the spins alone, without the orbital moments that spin–orbit coupling brings. The real moments on plutonium, and their order, may be quite different, or they may vanish.", "The magnetic order is undecided, since the lowest states are too close to rank with confidence.", "The electrons with a U may settle in several states, and this is the lowest that a search found in this cell."]}, "run_times": {"this_property": ["r²SCAN+U single point with density of states (18 atoms, 108 k-points, 405-point k-mesh for the density of states, spin-polarised): 4.5 min on 16 vCPUs (AMD EPYC)."]}}